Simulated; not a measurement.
{"formula": "PdAu2O4", "space_group": "P4/ncc", "property": "lattice thermal conductivity", "of": {"temperature_K": 600}, "method": {"name": "the phonons' Boltzmann equation with three-phonon, four-phonon and isotope scattering but none by electrons, and wave-like tunnelling between branches, on forces from r²SCAN", "program": "The DFT code, phono3py 4.13 and FourPhonon 1.3, with our own scripts for the force constants", "known_error": "In our test on six metals, against the lattice's part in published calculations that have the electrons' scattering, three came within 15% and three were about 2 to 4 times too high, and four carbides and nitrides that we checked for their high values were 4 to 9 times too high."}, "notes": ["The crystal is taken as perfectly ordered, and any mixing of its elements on one kind of site, as in a solid solution, would usually lower the conductivity, and greatly if their masses differ widely.", "The conductivity is a mean over directions, for the perfect lattice as it is at 0 K, whether or not that survives to this temperature.", "The force constants were fitted to the forces in 50 randomly displaced supercells, without the long-range forces of Born charges, which need a gap.", "In r²SCAN the crystal has no gap, or one of under 0.1 eV. Heat that electrons carry, which is most of a good metal's, is left out, and so is their scattering of phonons. In our test, InAs, InSb and black phosphorus, whose calculated gaps are under 0.1 eV, came within 13% of their measured conductivities. Cu, TiC and θ-TaN came within 15% of the lattice's part in published calculations that have that scattering, but W was 4 times as high. Al was about 2 to 3.5 times as high as published even without it. TiN, HfN, TaC and NbC, which were checked for their high values, were 4 to 9 times as high as published lattice parts.", "The strongest bonds set the cubic forces' share, which says little of a loosely held atom.", "The carriers' medians are weighted by the heat that each mode carries, and that of the free path needn't be the product of the other two. These medians follow whichever modes still carry the heat, so more scattering can raise them.", "Branches are counted from the lowest at each wavevector.", "The phonons' mesh has 225 wavevectors, and a listed mode's share of the heat is that of all its equivalent wavevectors together. The modes nearest Γ also stand for the longer waves that the mesh misses, so their shares, and those of the lowest frequencies, depend on the mesh.", "Tunnelling between branches is in the conductivity, and is left out of the shares of the heat and of the medians.", "The heat capacity and the diffusivity too are the vibrations' alone.", "The supercells' electrons are smeared by 0.2 eV, which weakens any anomaly that comes from the Fermi surface.", "Wavevectors q are in the reciprocal axes of the conventional cell.", "The values leave out spin–orbit coupling."], "structure": {"origin_choice": 2, "cell": {"a": 8.043, "c": 5.557}, "sites": [["Pd", "4c", 0.25, 0.25, 0.0083], ["Au", "8f", 0.1203, 0.8797, 0.25], ["O", "16g", 0.0037, 0.2268, 0.025]], "relaxed_in": "r²SCAN", "starting_structure": "a guess, made by putting other elements into another crystal's structure, and relaxing or resizing it with learned potentials"}, "values": {"conductivity_W_per_m_K": 7.4, "conductivity_by_axis_W_per_m_K": {"a": 5.7, "b": 5.7, "c": 11}, "isotopically_pure_conductivity_W_per_m_K": 7.4, "conductivity_in_100_nm_grains_W_per_m_K": 5.6, "conductivity_by_axis_within_one_100_nm_grain_W_per_m_K": {"a": 4.1, "b": 4.1, "c": 8.5}, "frequency_below_which_heat_is_carried_in_100_nm_grains_cm-1": {"50%": 77, "90%": 168}, "percent_of_heat_by_the_lowest_three_branches_in_100_nm_grains": 47, "lattice_thermal_diffusivity_mm2_per_s": 2.5, "isochoric_heat_capacity_MJ_per_m3_K": 2.99, "heat_carriers": {"median_free_path_nm": 25, "median_speed_km_per_s": 2.4, "median_lifetime_ps": 11, "percent_of_heat_capacity_that_carries_half_the_heat": 2.5}, "frequency_below_which_heat_is_carried_cm-1": {"50%": 67, "90%": 153}, "percent_of_heat_by_frequency_cm-1": {"0 to 20": 5, "20 to 40": 20, "40 to 60": 18, "60 to 80": 18, "80 to 100": 12, "100 to 120": 7, "120 to 140": 7, "140 to 160": 4, "160 to 180": 3, "180 to 200": 2, "over 200": 4}, "percent_of_heat_by_branch": {"1": 19, "2": 24, "3": 14, "4": 8, "5": 4, "6": 2, "7 to 84": 29}, "modes_that_carry_the_most_heat": [{"branch": 2, "at": "q = (1/5, 0, 1/9)", "equivalent_wavevectors": 8, "frequency_cm-1": 25, "speed_km_per_s": 2.4, "lifetime_ps": 51, "percent_of_heat": 2.8}, {"branch": 2, "at": "q = (1/5, 0, 0)", "equivalent_wavevectors": 4, "frequency_cm-1": 20, "speed_km_per_s": 2.4, "lifetime_ps": 74, "percent_of_heat": 2.6}, {"branch": 1, "at": "q = (1/5, 0, 1/9)", "equivalent_wavevectors": 8, "frequency_cm-1": 24, "speed_km_per_s": 2.4, "lifetime_ps": 41, "percent_of_heat": 2.1}, {"branch": 1, "at": "q = (1/5, 0, 0)", "equivalent_wavevectors": 4, "frequency_cm-1": 17, "speed_km_per_s": 2.0, "lifetime_ps": 75, "percent_of_heat": 1.8}, {"branch": 3, "at": "q = (1/5, 0, 0)", "equivalent_wavevectors": 4, "frequency_cm-1": 35, "speed_km_per_s": 4.2, "lifetime_ps": 16, "percent_of_heat": 1.6}, {"branch": 3, "at": "q = (1/5, 0, 1/9)", "equivalent_wavevectors": 8, "frequency_cm-1": 45, "speed_km_per_s": 4.0, "lifetime_ps": 11, "percent_of_heat": 1.6}, {"branch": 2, "at": "q = (1/5, 1/5, 1/9)", "equivalent_wavevectors": 8, "frequency_cm-1": 32, "speed_km_per_s": 2.6, "lifetime_ps": 28, "percent_of_heat": 1.6}, {"branch": 1, "at": "q = (1/5, 1/5, 0)", "equivalent_wavevectors": 4, "frequency_cm-1": 19, "speed_km_per_s": 1.7, "lifetime_ps": 110, "percent_of_heat": 1.5}], "heat_capacity_weighted_anharmonic_linewidth_percent_of_frequency": 1.5, "cubic_forces_at_classical_thermal_displacements_percent_of_harmonic": 20, "four_phonon_percent_of_heat_carrying_phonons_scattering": 8, "tunnelling_percent_of_conductivity": 6}, "ground_state": {"method": "r²SCAN", "program": "dft", "energy_above_hull_meV_per_atom": 0, "magnetic_order": "none"}, "notes_on_the_results": {"notes": ["The conductivity would be 10% higher without four-phonon scattering, and unchanged in the relaxation-time approximation.", "Our own correction for the longest sound waves, which phono3py's mesh samples poorly, gives 8% of the conductivity.", "The grains' walls are taken to scatter every phonon. The conductivity in grains includes 0.41 W/(m K) of tunnelling, which was calculated again with the walls' scattering added to the modes' widths. The values by axis within one grain include tunnelling.", "Tunnelling isn't calculated again for the mean values without four-phonon scattering and with one isotope of each element, but is held at 0.41 W/(m K).", "By the fitted force constants, the lowest optical mode at Γ is 64 cm⁻¹, moving the atoms mostly perpendicular to c, with 75% of its kinetic energy on Au and 23% on O; and the lowest mode of the waves that double the cell, at M, is 39 cm⁻¹, with 67% of its kinetic energy on Au, 18% on Pd and 15% on O. Under 40 cm⁻¹ the fit can be off by tens of cm⁻¹, and can hide a weak instability. A mode can be low because its atoms are heavy, so these shares needn't show which atom is held most loosely.", "A separate calculation of its harmonic spectrum, by frozen waves, found no imaginary mode at its own wavevectors."]}, "run_times": {"this_property": ["Drawing of randomly displaced supercells: 3 s on 4 vCPUs (AMD EPYC).", "r²SCAN single point, 54 runs: from 26 s (84 atoms, 18 k-points) to 5.4 min (140 atoms, 3×3×3 k-mesh) on 16 vCPUs, summing to 2.0 h.", "phono3py and FourPhonon, phonon Boltzmann transport with three-phonon scattering and randomly sampled four-phonon processes, after a fit of force constants to given forces (28 atoms, 225 three-phonon q-points): 4.3 min on 16 vCPUs (AMD EPYC).", "Together these used 34 vCPU-hours."]}}